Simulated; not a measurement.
{"formula": "La2Au4Ga3Bi", "space_group": "P-4m2", "property": "plasma frequency and Fermi velocity", "method": {"name": "r²SCAN", "program": "The DFT code and BoltzTraP2 26.3.1", "known_error": "In our tests on 28 metals, its plasma frequencies missed the measured ones by 13% in the median and were mostly too high, most of all in the magnets Fe and FeSn, at 1.7 and 2.6 times the measured."}, "notes": ["BoltzTraP2 interpolated the bands from 243 irreducible k-points. The sums over the Fermi surface are at 300 K, without spin–orbit coupling. The plasma frequency is Drude's, unscreened. All electrons are taken to have one mean free path λ, which isn't calculated. Correlations that make electrons heavier are left out."], "structure": {"cell": {"a": 4.475, "c": 11.209}, "sites": [["La", "2g", 0, 0.5, 0.2312], ["Au", "1a", 0, 0, 0], ["Au", "1b", 0.5, 0.5, 0], ["Au", "2g", 0, 0.5, 0.659], ["Ga", "1c", 0.5, 0.5, 0.5], ["Ga", "2g", 0, 0.5, 0.8809], ["Bi", "1d", 0, 0, 0.5]], "relaxed_in": "r²SCAN", "starting_structure": "a calculated one from the Alexandria database"}, "values": {"plasma_frequency_eV": 4.26, "rms_fermi_velocity_1e5_m_per_s": 5.78, "resistivity_times_mean_free_path_1e-16_ohm_m2": 17.5, "lowest_plasma_frequency_eV": 3.34, "highest_plasma_frequency_eV": 4.65, "resistivity_times_mean_free_path_along_best_axis_1e-16_ohm_m2": 15.1, "resistivity_times_mean_free_path_along_worst_axis_1e-16_ohm_m2": 25.7}, "ground_state": {"method": "r²SCAN", "program": "dft", "energy_above_hull_meV_per_atom": 67, "magnetic_order": "none"}, "notes_on_the_results": {"notes": ["The plasma frequency is 4.65 eV in the ab plane and 3.34 along c, with a root mean square of 4.26. On their own k-mesh, these sums have 0.47 states per eV and atom at the Fermi level.", "The resistivity times λ is 15.1 × 10⁻¹⁶ Ω m² in the ab plane and 25.7 along c, with a harmonic mean of 17.5."]}, "run_times": {"this_property": ["r²SCAN single point with band energies (10 atoms, 196 k-points, bands at 50 k-points): 26 s on 4 vCPUs (AMD EPYC).", "r²SCAN single point with band energies, 4 runs (10 atoms, 196 k-points): from 14 s (bands at 105 k-points) to 38 s (bands at 320 k-points) on 16 vCPUs (AMD EPYC), summing to 95 s.", "BoltzTraP2, band interpolation and Boltzmann transport, 3 runs (10 atoms, 5 bands): from 4 s (50 irreducible k-points) to 5 s (243 irreducible k-points) on 4 vCPUs (AMD EPYC), summing to 14 s.", "Together these used 28 vCPU-minutes."]}}